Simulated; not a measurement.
{"formula": "ZnAl2VO6", "space_group": "C2/c", "property": "dielectric response", "method": {"name": "r²SCAN+U (U = 1 eV on V) finite displacements for the vibrations and the Born charges, by forces and Berry phases, and HSE06 perturbation theory for the electronic permittivity, at 0 K, in its magnetic order", "program": "dft", "known_error": "In our tests of this method on magnetic insulators in which HSE06 gave a value, most of them with a U, the electronic permittivity was typically 5% from the measured one (12 crystals, whose mean errors reached 10%), and the static one typically 7% (15, many measured at room temperature, whose mean errors reached 21%)."}, "notes": ["Perturbation theory here doesn't take r²SCAN with spin, so the electronic permittivity is HSE06's, on the same structure.", "The indices and the reflectance, at normal incidence, hold well below the gap and above the vibrations, and the polarisability is by Clausius and Mossotti's relation. A single permittivity is a mean over directions, and the single index and the reflectance follow from the mean electronic permittivity. The principal indices are listed lowest first, and the birefringence is their spread.", "Tensors have x along a and y in the plane of a and b, and a Born tensor is that of the atom at its site's listed position, with a row for each direction of the field. An element's sites are numbered in the structure's order.", "The listed frequencies are harmonic, at Γ and transverse, with each degenerate set given once. Stability away from Γ wasn't calculated.", "The remaining notes are on the crystal's structure and ground state.", "r²SCAN+U can choose the wrong magnetic order, or give one to a crystal that really has none.", "A U can give moments to a compound with one d electron that really has none, as it does the metal SrVO₃, and VO₂, whose ions really pair."], "caution": "Some of these results are doubtful; see the notes after them.", "values": {"static_permittivity": 18.1, "electronic_permittivity": 3.61, "ionic_permittivity": 14.5, "refractive_index": 1.9, "principal_refractive_indices": [1.856, 1.863, 1.979], "birefringence": 0.124, "reflectance_below_the_gap": 0.096, "electronic_polarisability_Å3_per_formula_unit": 12.1, "static_permittivity_tensor": [[24.8, 0, -10.1], [0, 8.31, 0], [-10.1, 0, 21.2]], "electronic_permittivity_tensor": [[3.89, 0, -0.1], [0, 3.47, 0], [-0.1, 0, 3.47]], "born_charges_e": [{"site": "Zn", "mean": 2.22, "tensor": [[1.93, 0, -0.13], [0, 2.56, 0], [0.05, 0, 2.16]]}, {"site": "Al", "mean": 3.03, "tensor": [[3.33, -0.9, 0.25], [-0.31, 3.0, -0.28], [0.18, 0.06, 2.77]]}, {"site": "V", "mean": 4.39, "tensor": [[5.82, 0, -0.86], [0, 3.29, 0], [-0.77, 0, 4.06]]}, {"site": "O1", "mean": -2.09, "tensor": [[-2.06, 0.16, 0.07], [0.32, -1.79, -0.17], [0.11, -0.04, -2.4]]}, {"site": "O2", "mean": -2.27, "tensor": [[-3.21, 1.62, 0.09], [1.19, -2.22, -0.03], [0.12, -0.13, -1.37]]}, {"site": "O3", "mean": -1.98, "tensor": [[-1.93, 0.46, 0.08], [0.47, -1.91, -0.2], [-0.06, -0.07, -2.11]]}], "infrared_active_frequencies_cm-1": [102, 135, 161, 175, 212, 238, 249, 257, 298, 321, 361, 363, 398, 431, 435, 453, 494, 509, 565, 617, 667, 678, 723, 766, 836, 847, 896], "permittivity_that_each_adds": [6.15, 0.51, 2.54, 0.24, 0.21, 0.17, 0.01, 0.46, 0.68, 0.06, 0.51, 0.0, 0.37, 0.1, 0.59, 0.0, 0.15, 0.13, 0.12, 0.02, 0.83, 0.05, 0.0, 0.24, 0.16, 0.13, 0.08], "other_optical_frequencies_cm-1": [9, 87, 129, 132, 172, 180, 199, 209, 248, 255, 261, 314, 328, 367, 392, 421, 447, 465, 478, 480, 492, 586, 632, 645, 688, 736, 754, 841, 885, 924], "highest_polar_longitudinal_frequency_cm-1": 980}, "structure": {"cell": {"a": 10.142, "b": 8.097, "c": 5.672, "beta": 111.24}, "sites": [["Zn", "4e", 0, 0.2041, 0.25], ["Al", "8f", 0.2163, 0.0885, 0.7506], ["V", "4e", 0, 0.5977, 0.25], ["O", "8f", 0.0957, 0.3951, 0.1408], ["O", "8f", 0.1431, 0.2877, 0.7383], ["O", "8f", 0.1484, 0.0404, 0.4272]], "relaxed_in": "r²SCAN+U (U = 1 eV on V)", "starting_structure": "a calculated one from the Alexandria database"}, "ground_state": {"method": "r²SCAN+U", "program": "dft", "energy_above_hull_meV_per_atom": 104, "magnetic_order": "ferromagnetic"}, "notes_on_the_results": {"notes": ["Of the 14.5 that the ions add to the mean permittivity, 6.15 comes from the vibration at 102 cm⁻¹ (kinetic energy 43% Zn, 36% O, 11% V and 10% Al) and 2.54 from that at 161 cm⁻¹ (38% O, 34% V and 21% Al). The polar vibrations' mean frequency, weighted by what each adds and taken over inverse squares, is 138 cm⁻¹.", "The lowest optical vibration's kinetic energy is 50% O, 26% Al and 22% Zn, and the highest one's 89% O.", "The lowest frequency is too near zero to tell whether the crystal would distort, since for such a vibration a real one under 20 cm⁻¹ can't be told from an imaginary one.", "Where the gap without exact exchange is narrow or closed, as it is here, HSE06's electronic permittivity can be far off.", "The structure's symmetry forbids piezoelectricity.", "For comparison, the crystal was relaxed again and calculated wholly in PBEsol, with a U of 2.4 eV on V. Its volume there is 0.4% smaller. Its gap on the k-mesh is then 1.33 eV. That gives a mean electronic permittivity of 4.20 and no firm static one, with the lowest vibration at 65i cm⁻¹. That relaxation, and any run in PBEsol with phonons or Berry phases, count in this record's times, but not in its values."]}, "run_times": {"this_property": ["r²SCAN+U finite-difference Γ-point phonons with their ground state (20 atoms, 120 k-points, spin-polarised): 13 min on 16 vCPUs (Intel Xeon).", "r²SCAN+U single point with Berry-phase polarisation, 31 runs (20 atoms, 252 k-points, spin-polarised): 20 s to 2.0 min each on 16 vCPUs, summing to 38 min.", "HSE06 single point (20 atoms, 36 k-points, spin-polarised): 74 s on 16 vCPUs (AMD EPYC).", "HSE06 DFPT permittivity and Born charges with their ground state (20 atoms, 36 k-points, further k-points of its own for the field's response, spin-polarised): 5.8 min on 32 vCPUs (Intel Xeon).", "PBEsol+U single point, 4 runs (20 atoms, spin-polarised): from 12 s to 16 s (both of those: 30 k-points, light settings) on 4 vCPUs (Intel Xeon), summing to 56 s.", "PBEsol+U single point (20 atoms, 175 k-points, spin-polarised): 16 s on 16 vCPUs (Intel Xeon).", "PBEsol+U search for the lowest filling of the orbitals, 2 runs (20 atoms, 12 k-points, spin-polarised, light settings): 9 to 28 s each on 4 vCPUs (Intel Xeon).", "PBEsol+U relaxation (20 atoms, 48 k-points, spin-polarised, 6 steps): 13 s on 16 vCPUs (Intel Xeon).", "PBEsol+U single point with band energies, 2 runs (20 atoms, 175 k-points, spin-polarised): 16 s (bands at 80 k-points) and 16 s (bands at 19 k-points) on 16 vCPUs (Intel Xeon).", "PBEsol+U DFPT Γ-point phonons, permittivity and Born charges with their ground state (20 atoms, 120 k-points, further k-points of its own for the field's response, spin-polarised): 4.4 min on 16 vCPUs (Intel Xeon).", "Together these used 19 vCPU-hours."]}}